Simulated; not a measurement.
{"molecule": "cyclopentanone", "what": "The cross section and rate for the ionisation of cyclopentanone by electrons, with its polarisability, in the gas", "formula": "C5H8O", "smiles": "O=C1CCCC1", "about": "Each species is calculated as one molecule in vacuum, in its lowest form found. Molecules are chosen to fill series, and some have never been made.", "series": ["The ions of aldehydes and ketones, in the gas"], "method": {"structure": "The lowest form found of the neutral, a singlet, from starts that the learned potential OrbMol-v2 proposed. It was relaxed in ωB97X-D3(BJ), in PySCF.", "cross_section": "The binary-encounter-Bethe (BEB) model of Kim and Rudd (Phys. Rev. A 50, 3954), a formula with no fitted constant, on the binding and kinetic energies of Hartree–Fock orbitals from PySCF 2.15.1. Those are in def2-TZVP. The level with the largest share (98%) of the orbital that ωB97X-D3(BJ)'s ion lacks is moved to ωB97M-V's vertical ionisation energy, as is any that lies above that, and the others keep Hartree–Fock's energies, which are often too deep. The rates depend strongly on those levels, so they're rougher than the peak. It's the total over all the ions that a collision gives, but leaves out excitation followed by autoionisation. Orbitals of like energies are listed together.", "on_G₀W₀'s_levels": "The same sum, on ωB97X-D3(BJ)'s orbitals in that basis, with their binding energies from PySCF's G₀W₀ (density-fitted, by analytic continuation), and with no level moved. Each estimates a band of the photoelectron spectrum, without spin–orbit coupling, though beyond about 20 eV a real band often breaks up into satellites. Levels that DFT puts deeper than 40 eV only keep DFT's energies, and are marked so. A level's make-up is Löwdin's, in the free atoms' orbitals.", "dipole_and_polarisability": "ωB97M-V without its VV10 term, in PySCF, with all electrons in x2c-TZVPPall and diffuse functions. The polarisability is the electronic part alone, from the dipole in small static fields."}, "checks_against_measurements": ["On 13 measured peak cross sections of main-group molecules (etchants, CO2 and halides of Si, Ga, Ge and Sn), BEB on Hartree–Fock's levels is off by a mean of 1.54 Å² (20.6%), and it misses the limits that were set beforehand (20% in values, 50% in their differences, and 85% of those with the right sign). Its mean signed error is -9.8%, and its largest is 3.71 Å². Its differences between related molecules are 38% off, and 10 of the 11 that are clearly not zero have the right sign. On those 13, BEB on G₀W₀'s levels is off by 22.7%, and misses the limits too. On 7 more (alcohols, oxides of nitrogen and C2H2), which are too few to judge, the two are off by 12.5% and 20.6%, or 16.1% and 19.5% with a rough value for SiMe4.", "The rates, and the cross sections away from the peak, aren't checked.", "On 240 measured photoelectron bands up to 20 eV, of 50 small closed-shell molecules with no metal (matched in order), G₀W₀ is off by a mean of 0.24 eV (1.6%) and at most 1.0 eV, which passes the limit of 3% that was set beforehand. On 58 measured first bands of closed shells, many with heavy atoms, G₀W₀ is off by a mean of 0.15 eV (1.3%) and at most 0.5 eV, which passes the limit of 3% that was set beforehand. Radicals' aren't checked.", "On 16 measured polarisabilities (of hydrides, halides, three metallocenes and OsO4), ωB97M-V is off by a mean of 0.31 Å³ (3.6%), which passes the limit of 6% that was set beforehand, as do its trends. Its mean signed error is -2.2%, and its largest is 0.93 Å³. Its differences between related molecules are 11% off, and 23 of the 23 that are clearly not zero have the right sign."], "vertical_ionisation_energy_eV": {"ωB97M-V": 9.3, "PBE0-D3(BJ)": 9.14, "r²SCAN-D4": 8.99, "B2GP-PLYP-D3(BJ)": 9.39, "CCSD(T)": 9.42}, "Hartree–Fock_orbitals_[binding_eV,kinetic_eV,electrons]": [[10.8, 55.5, 2, "moved to the ionisation energy"], [12.9, 45.1, 2], [13.1, 29.7, 2], [13.4, 34.5, 2], [13.8, 34.5, 2], [15.2, 43.7, 2], [15.4, 33.7, 2], [16.1, 26.3, 2], [16.2, 41.9, 2], [18.0, 47.7, 2], [18.2, 25.2, 2], [19.9, 42.3, 2], [22.0, 34.2, 2], [25.5, 40.8, 2], [26.9, 36.9, 2], [30.8, 36.0, 2], [37.6, 72.1, 2], [306.3, 435.9, 10], [558.9, 794.4, 2]], "BEB_cross_section_Å²": {"10 eV": 0.0752, "12 eV": 0.301, "15 eV": 1.04, "20 eV": 3.44, "30 eV": 7.6, "50 eV": 11.4, "70 eV": 12.5, "100 eV": 12.4, "200 eV": 10.2, "500 eV": 6.07, "1000 eV": 3.71}, "its_peak": {"eV": 82, "Å²": 12.6}, "BEB_rate_coefficient_for_Maxwellian_electrons_m³_per_s": {"kT = 2 eV": {"value": 1.9e-16, "with_the_methods'_highest_and_lowest_ionisation_energies": [1.8e-16, 2.2e-16]}, "kT = 3 eV": {"value": 1.7e-15, "with_the_methods'_highest_and_lowest_ionisation_energies": [1.7e-15, 1.8e-15]}, "kT = 5 eV": {"value": 1.3e-14, "with_the_methods'_highest_and_lowest_ionisation_energies": [1.2e-14, 1.3e-14]}, "kT = 10 eV": {"value": 7.4e-14, "with_the_methods'_highest_and_lowest_ionisation_energies": [7.4e-14, 7.6e-14]}}, "on_G₀W₀'s_levels": {"G₀W₀_levels_[binding_eV,kinetic_eV,electrons,make-up]": [[9.6, 59.2, 2, "62% O 2p, 31% C 2p"], [12.3, 45.9, 2, "44% O 2p, 35% C 2p"], [12.4, 30.1, 2, "51% C 2p, 47% H 1s"], [12.6, 35.3, 2, "80% C 2p"], [12.9, 35.2, 2, "73% C 2p, 23% H 1s"], [13.9, 49.0, 2, "54% C 2p, 29% O 2p"], [14.3, 38.2, 2, "51% C 2p, 24% O 2p"], [14.8, 37.6, 2, "58% C 2p, 23% O 2p"], [15.1, 26.9, 2, "65% C 2p, 31% H 1s"], [16.3, 50.6, 2, "36% O 2p, 34% C 2p"], [16.9, 25.3, 2, "70% C 2p, 20% H 1s"], [18.0, 37.5, 2, "47% C 2p, 23% H 1s"], [19.8, 34.8, 2, "38% C 2p, 30% C 2s"], [22.4, 41.7, 2, "46% C 2s, 29% C 2p"], [23.5, 37.7, 2, "53% C 2s, 23% C 2p"], [26.5, 36.9, 2, "58% C 2s, 23% C 2p"], [32.0, 72.6, 2, "54% O 2s, 21% C 2s"], [280.2, 435.5, 10, "99% C 1s", "DFT's"], [522.5, 793.8, 2, "100% O 1s", "DFT's"]], "BEB_cross_section_Å²": {"10 eV": 0.0402, "12 eV": 0.241, "15 eV": 1.32, "20 eV": 4.26, "30 eV": 8.93, "50 eV": 13.0, "70 eV": 14.0, "100 eV": 13.8, "200 eV": 11.2, "500 eV": 6.63, "1000 eV": 4.04}, "its_peak": {"eV": 78, "Å²": 14.1}, "BEB_rate_coefficient_for_Maxwellian_electrons_m³_per_s": {"kT = 2 eV": 2.1e-16, "kT = 3 eV": 2e-15, "kT = 5 eV": 1.5e-14, "kT = 10 eV": 8.7e-14}, "agreement": "Its first level, at 9.57 eV, is 3% above ωB97M-V's vertical ionisation energy. Its peak is 12% above that on Hartree–Fock's levels, and its rate at kT = 3 eV is 18% above theirs."}, "in_ωB97M-V": {"dipole_moment_D": 3.25, "mean_polarisability_Å³": 9.1}, "atoms_in_ωB97X-D3(BJ)_Å": "O 0.000 0.000 0.000; C 0.570 -1.062 0.071; C -0.100 -2.426 0.222; C 1.046 -3.387 0.560; C 2.264 -2.779 -0.160; C 2.083 -1.267 0.024; H -0.552 -2.670 -0.757; H -0.919 -2.383 0.954; H 1.222 -3.391 1.650; H 0.846 -4.426 0.259; H 3.222 -3.153 0.230; H 2.226 -3.033 -1.233; H 2.482 -0.932 0.998; H 2.542 -0.634 -0.750", "run_times": ["ωB97X-D3(BJ) relaxations of a neutral species, with its vibrations, and its single points in four functionals and with spin–orbit coupling, and its ions at that structure, its Hartree–Fock orbitals and its dipole in small fields, in PySCF (14 atoms): 525 s on 4 vCPUs (AMD EPYC).", "ωB97X-D3(BJ) single points of a neutral and its cation, with the neutral's Hartree–Fock orbitals and G0W0 levels, in PySCF (14 atoms): 49 s on 4 vCPUs (AMD EPYC)."]}